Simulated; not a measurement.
{"formula": "Na3Np2HfS6", "space_group": "C2/m", "property": "Bader charges", "method": {"name": "r²SCAN, with Bader's analysis of the density", "program": "our DFT code", "known_error": "In our tests on over 100 crystals, our DFT code's and VASP's mean charges of an element differed by 0.01 e in the median, and by about 0.3 e at most, in perchlorates, where our DFT code's match a calculation with all the electrons."}, "notes": ["A Bader charge is not an oxidation state: in a salt it's usually smaller, and in an alloy it also counts how the atoms share the space.", "Our own script averages the atoms' charges, and gives any maximum of the density on a bond between two like atoms of a non-metal or metalloid to those atoms.", "Electrons between the atoms, as in an electride, count as an atom's unless the density has a maximum there.", "The values leave out spin–orbit coupling.", "The remaining notes are on the crystal's structure and ground state.", "A partly filled 5f shell has several states in r²SCAN, and a calculation can end in one that is up to 0.1 eV per atom above the lowest, with another gap and another ranking of the magnetic orders. In our tests, r²SCAN's volumes for metals with moments on uranium, plutonium or americium ran from 6% too small to 15% too large.", "The ground state's moments on neptunium are the spins alone, without the orbital moments that spin–orbit coupling brings. The real moments on neptunium, and their order, may be quite different, and in many such metals they vanish.", "r²SCAN can give a metal moments that are too large, or that the real one lacks, and can choose the wrong order."], "caution": "The crystal's structure or ground state is in some doubt; see the notes after the results.", "values": {"mean_charges_e": {"Na": 0.86, "Np": 1.79, "Hf": 2.13, "S": -1.38}, "mean_basin_volumes_Å3": {"Na": 9.2, "Np": 21.0, "Hf": 13.2, "S": 30.7}}, "structure": {"cell": {"a": 6.802, "b": 11.825, "c": 7.029, "beta": 109.03}, "sites": [["Na", "2a", 0, 0, 0], ["Na", "4g", 0, 0.332, 0], ["Np", "4h", 0, 0.167, 0.5], ["Hf", "2d", 0, 0.5, 0.5], ["S", "4i", 0.2654, 0, 0.7273], ["S", "8j", 0.232, 0.345, 0.7302]], "relaxed_in": "r²SCAN", "starting_structure": "a calculated one from the Alexandria database"}, "ground_state": {"method": "r²SCAN", "program": "our DFT code", "energy_above_hull_meV_per_atom": 37, "magnetic_order": "antiferromagnetic"}, "notes_on_the_results": {"notes": ["The remaining notes are on the crystal's structure and ground state.", "The ground state's Fermi level lies about 0.4 eV above a gap of about 0.7 eV, with 2 electrons between them for every 24 atoms. DFT can miss strong correlation in the 5f bands of neptunium, so the real states at the Fermi level may be quite different.", "Spin–orbit coupling takes the ground state's density of states at the Fermi level from 0.31 to 0.42 per eV per atom."]}, "run_times": {"this_property": ["Our DFT code, r²SCAN single point with Bader charges (24 atoms, 180 k-points, spin-polarised): 22 min on 16 vCPUs (Intel Xeon)."]}}